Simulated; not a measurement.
{"formula": "Y5Ge2O12", "space_group": "C2/m", "property": "vacancy", "of": {"defect": "Ge vacancy", "charge": 0}, "method": {"name": "r²SCAN supercell, relaxed in a fixed cell", "program": "dft", "known_error": "In 25 pure metals the vacancy's energy was 0.3 eV from the measured one on average and up to 1.1 eV off; no alloy or metallic compound was checked, and of magnetic compounds only two oxides, whose O vacancies were 0.3 and 0.9 eV too high."}, "notes": ["It is in a ferromagnetic supercell of 95 atoms that repeats every 10.5 Å.", "In the compound the chemical potential of Ge is at most its element's, and wherever it is lower, the vacancy costs less by as much.", "The remaining notes are on the crystal's structure and ground state.", "r²SCAN can give a metal moments that are too large, or that the real one lacks, and can choose the wrong order."], "caution": "The crystal's structure or ground state is in some doubt; see the notes after the results.", "values": {"formation_energy_with_its_atom_put_in_its_element_eV": 7.04, "the_same_with_no_atom_moved_eV": 11.53, "element_as": "Ge (space group Fd-3m)", "change_of_net_moment_muB": -2.5}, "structure": {"cell": {"a": 12.229, "b": 5.726, "c": 7.209, "beta": 107.13}, "sites": [["Y", "2a", 0, 0, 0], ["Y", "4i", 0.3059, 0, 0.1427], ["Y", "4i", 0.3061, 0, 0.6637], ["Ge", "4h", 0, 0.2453, 0.5], ["O", "4i", 0, 0, 0.6775], ["O", "4i", 0.4995, 0, 0.6786], ["O", "8j", 0.1531, 0.2495, 0.0757], ["O", "8j", 0.1591, 0.2595, 0.5802]], "relaxed_in": "r²SCAN", "starting_structure": "a calculated one from the Alexandria database"}, "ground_state": {"method": "r²SCAN", "program": "dft", "energy_above_hull_meV_per_atom": 36, "magnetic_order": "ferromagnetic"}, "notes_on_the_results": {"notes": ["Relaxing moves the nearest atoms: 6 O by between 0.75 Å inwards and 0.35 Å outwards. That counts only the distance from the site, and the whole move is up to 1.69 Å. The distances that shorten by 0.4 Å or more, to under 3.6 Å, are 3 O–O from 2.68 to 1.34 Å, 1 O–Y from 4.32 to 3.15 Å, 1 O–Y from 4.32 to 3.26 Å, 1 O–Y from 4.19 to 3.43 Å, 1 O–Y from 4.74 to 3.46 Å, 2 Ge–O from 3.44 to 2.89 Å and 7 more, which may include new bonds.", "A learned potential (PET-OMat) gave DFT its first guess. It also pushed the atoms around this vacancy to look for other minima, and the lowest that it reached in that way led DFT to the form that counts. Such a search can miss a still lower one. Also relaxed: the same site from the undistorted crystal, 3.92 eV higher (its largest move is O's 0.26 Å). That comparison is only on the relaxation's coarser k-points.", "The remaining notes are on the crystal's structure and ground state.", "The crystal's carriers and moments are those of holes in its anions' p bands. A functional without exact exchange spreads such holes too far, and so can a hybrid on the same symmetric structure. A real crystal would probably trap them, on single anions or in bonds between two, and not be a magnetic metal."]}, "run_times": {"this_property": ["The learned potential PET-OMat, relaxations of a supercell with a vacancy (94 atoms, 1 defect position): 2.0 min on 16 vCPUs (AMD EPYC).", "r²SCAN relaxation in a fixed cell, 3 runs (18 k-points, spin-polarised): from 3.7 min (95 atoms, 7 steps) to 4.2 min (94 atoms, 9 steps) on 16 vCPUs (AMD EPYC), summing to 12 min.", "r²SCAN single point, 3 runs (spin-polarised): from 13 s (19 atoms, 90 k-points) to 3.7 min (94 atoms, 18 k-points) on 16 vCPUs (AMD EPYC), summing to 6.3 min.", "r²SCAN single point (94 atoms, 140 k-points, spin-polarised): 9.5 min on 32 vCPUs (AMD EPYC).", "Together these used 10 vCPU-hours.", "Its runs, timed or not, include those on the perfect crystal, but not any shared ones behind its element's energy."]}}